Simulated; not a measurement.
{"formula": "LaIrIn5", "space_group": "P4/mmm", "property": "Raman spectrum", "method": {"name": "harmonic modes at Γ, from force constants by perturbation theory in r²SCAN", "program": "The DFT code, with our own scripts for the modes and their symmetries", "known_error": "In our tests on 8 metals, half of 23 measured Raman lines were met within 2.1%, but three were 13 to 15% off."}, "notes": ["The lines' areas aren't calculated.", "The k-points can move a metal's low modes far: in our tests a denser mesh raised one by half in one metal, and made a large imaginary one real in another.", "The values leave out spin–orbit coupling."], "caution": "Some of these results are doubtful; see the notes after them.", "structure": {"cell": {"a": 4.718, "c": 7.62}, "sites": [["La", "1a", 0, 0, 0], ["Ir", "1b", 0, 0, 0.5], ["In", "1c", 0.5, 0.5, 0], ["In", "4i", 0, 0.5, 0.3075]], "relaxed_in": "r²SCAN", "starting_structure": "a calculated one from the Materials Project"}, "values": {"lines_allowed_by_symmetry": 4, "strongest_line_cm-1": null, "strongest_line_percent_of_area": null, "strongest_line_efficiency_1e-9_per_cm_per_sr": null, "total_efficiency_1e-9_per_cm_per_sr": null, "lines": [{"frequency_cm-1": 65, "symmetry": "Eg", "kinetic_energy_and_motion": "In 100%"}, {"frequency_cm-1": 138, "symmetry": "Eg", "kinetic_energy_and_motion": "In 100%"}, {"frequency_cm-1": 151, "symmetry": "B1g", "kinetic_energy_and_motion": "In 100%"}, {"frequency_cm-1": 169, "symmetry": "A1g", "kinetic_energy_and_motion": "In 100%"}], "optical_modes_by_where_symmetry_allows_them": {"Raman": "A1g + B1g + 2Eg", "infrared": "3A2u + 4Eu", "neither Raman nor infrared": "B2u"}}, "ground_state": {"method": "r²SCAN", "program": "dft", "energy_above_hull_meV_per_atom": 0, "magnetic_order": "none"}, "notes_on_the_results": {"notes": ["In r²SCAN the crystal has no gap, so any laser would be in resonance.", "A separate calculation of its harmonic spectrum, by frozen waves, found no imaginary mode at its own wavevectors."]}, "run_times": {"this_property": ["r²SCAN DFPT Γ-point phonons with their ground state (7 atoms, 512 k-points): 4.5 min on 16 vCPUs (AMD EPYC)."]}}